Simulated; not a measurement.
{"formula": "NiPd2Te2", "space_group": "Ibam", "property": "Bader charges", "method": {"name": "r²SCAN, with Bader's analysis of the density", "program": "our DFT code", "known_error": "In our tests on over 100 crystals, our DFT code's and VASP's mean charges of an element differed by 0.01 e in the median, and by about 0.3 e at most, in perchlorates, where our DFT code's match a calculation with all the electrons."}, "notes": ["A Bader charge is not an oxidation state: in a salt it's usually smaller, and in an alloy it also counts how the atoms share the space.", "Our own script averages the atoms' charges, and gives any maximum of the density on a bond between two like atoms of a non-metal or metalloid to those atoms.", "Electrons between the atoms, as in an electride, count as an atom's unless the density has a maximum there.", "The values leave out spin–orbit coupling."], "structure": {"cell": {"a": 6.36, "b": 11.462, "c": 5.123}, "sites": [["Ni", "4a", 0, 0, 0.25], ["Pd", "8j", 0.132, 0.3953, 0], ["Te", "8j", 0.2213, 0.1441, 0]], "relaxed_in": "r²SCAN", "starting_structure": "a calculated one from the Materials Project"}, "values": {"mean_charges_e": {"Ni": 0.03, "Pd": -0.12, "Te": 0.1}, "mean_basin_volumes_Å3": {"Ni": 11.8, "Pd": 17.6, "Te": 23.1}}, "ground_state": {"method": "r²SCAN", "program": "our DFT code", "energy_above_hull_meV_per_atom": 21, "magnetic_order": "none"}, "run_times": {"this_property": ["Our DFT code, r²SCAN single point with Bader charges (10 atoms, 576 k-points): 50 s on 4 vCPUs (AMD EPYC)."]}}